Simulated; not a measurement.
{"formula": "GeI2", "space_group": "P-3m1", "property": "relaxed structure and ground state", "method": {"name": "r²SCAN+D3", "program": "dft", "in_general": "The crystal is relaxed with density functional theory in a plane-wave PAW code, using r²SCAN+D3, with spin. That is r²SCAN, a meta-GGA functional, with the D3(BJ) correction for dispersion forces. DFT starts from a learned potential's guess (PET-MAD or PET-OMat) where that lies near the starting structure, and from the starting structure too where the guess goes far. A few collinear magnetic orders are tried wherever a moment survives, and the relaxation keeps the starting symmetry unless such an order lowers it. All this is at 0 K, for perfectly ordered crystals, without zero-point energy, spin–orbit coupling or a Hubbard U. D3 adds an attraction between pairs of atoms, whose strength goes by their elements and their numbers of neighbours. It is used with Becke–Johnson damping and without its three-body term. D4 has one, but its pair terms differ too, since they depend on charges and have other fitted numbers. In the binding between layers, chains or molecules, that difference outweighed the triples in about half of 38 crystals that we compared. For some elements the pairs' strength can change abruptly with the number of neighbours, which put steps of up to 75 meV per atom in the energies of their measured crystals as we scaled the cells. Such steps turned up with Cr, Mn, Fe, Co, Ni, Ge, Mo, Tc, Ru, Pd, In, Sn, W, Re, Tl and Pb, though seldom with some of them.", "caveats": ["Spin–orbit coupling, which is left out, may narrow this gap. In our tests on 207 iodides, pooled over methods from PBE and r²SCAN to hybrids and G₀W₀, it took 0.2 eV off the gap in the median, and up to 0.5."]}, "notes": ["The dispersion term of r²SCAN+D3 can change abruptly with an atom's number of neighbours. As we scaled measured crystals' cells, this put steps of up to 5 meV per atom in the energies of some with Ge. We didn't check this crystal or its elements' references for such a step. One could make its cell and energy wrong."], "structure": {"cell": {"a": 4.233, "c": 6.937}, "sites": [["Ge", "1a", 0, 0, 0], ["I", "2d", "1/3", "2/3", 0.2514]], "relaxed_in": "r²SCAN+D3", "starting_structure": "a calculated one from the Materials Cloud three-dimensional crystals database, as copied in the data set Massive Atomic Diversity", "before_relaxation": {"space_group": "P-3m1", "cell": {"a": 4.191, "c": 6.873}, "sites": [["Ge", "1a", 0, 0, 0], ["I", "2d", "1/3", "2/3", 0.252]]}}, "values": {"volume_Å3_per_atom": 35.88, "density_g_per_cm3": 5.04, "formation_energy_eV_per_atom": -0.304, "band_gap_eV": 2.22, "least_direct_gap_eV": 2.27, "magnetic_order": "none"}, "notes_on_the_results": {"notes": ["Relaxed GeI₂: space group P-3m1, 3 atoms in the primitive cell, 35.88 Å³ per atom, 5.04 g/cm³", "Neighbours: Ge has 6 I at 3.00 Å [GeI₆ octahedron]. I has 3 Ge at 3.00 Å.", "The strongest bonds, judged by their lengths, form layers, and the shortest contact between those is I–I at 4.23 Å.", "Formation energy: −0.304 eV per atom, from Ge (space group Fd-3m) and solid I₂ (space group Cmce).", "Magnetism: no moments survive from a start with parallel spins.", "Band gap (r²SCAN+D3): 2.22 eV, indirect, from a point near k = (0.11, 0, 0.41) to A. At their nearest, the two edges' k-points lie 0.20 Å⁻¹ apart. The least direct gap is 2.27 eV, at A. Spin–orbit coupling, which is left out, may narrow this gap. In our tests on 207 iodides, pooled over methods from PBE and r²SCAN to hybrids and G₀W₀, it took 0.2 eV off the gap in the median, and up to 0.5. Here k is in the reciprocal axes of the conventional cell."]}, "run_times": {"this_calculation": ["r²SCAN+D3 single point (3 atoms, 108 k-points, spin-polarised): 5 s on 4 vCPUs (AMD EPYC).", "r²SCAN+D3 relaxation, 2 runs (3 atoms): 5 s (108 k-points, 6 steps) and 8 s (450 k-points, 4 steps) on 4 vCPUs (AMD EPYC).", "r²SCAN+D3 single point with band energies, 4 runs (3 atoms, 144 k-points): from 4 s (bands at 40 k-points) to 5 s (bands at 70 k-points) on 4 vCPUs (AMD EPYC), summing to 17 s.", "s-dftd3, D3 dispersion energies at several volumes (3 atoms): 1 s on 4 vCPUs (AMD EPYC).", "Together these used 2.4 vCPU-minutes."]}}